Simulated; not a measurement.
{"material": "amorphous Nb₀.₆Si₀.₄O₂.₃ on GaN", "family": "amorphous insulators on GaN and silicon carbide", "design": {"channel": "GaN", "host": "Nb", "guest": "Si", "share": 0.4, "nitrogen": 0}, "what": "one cell of amorphous Nb₀.₆Si₀.₄O₂.₃", "formula": "Nb18O69Si12", "method": "Quenched from the melt with the learned potential PET-MAD, which also gave the vibrations, and relaxed with its cell in r²SCAN (our DFT code). The gap with vibrations is from one snapshot, so its difference from the gap at rest is noisy. A gap is at Γ. It passes over one filled level for every 20 anions, and up to as many empty ones that are spread over fewer than ten atoms. The number of empty levels that are passed over is 1 in r²SCAN, 0 in HSE06, and in dielectric-dependent PBE0 0 at rest and 1 in the snapshot. So those four gaps may not all end on the same level. With no empty level passed over in each, and the same filled ones, the gaps would be 3.72, 4.79, 6.29 and 5.70 eV. Our DFT code is version 0.2.0, and VASP is version 6.6.1, in our patched build r10. PET-MAD gives forces in two ways, as the gradient of its energy and by a quicker direct prediction, which needn't agree with it. This cell was quenched with the gradient, and the glasses in the method's own check against measurements with the direct forces. The optical permittivity is from r²SCAN in VASP.", "check_against_measurements": {"summary": "Barriers for holes were compared with 18 photoemission values from three groups, mostly of simple oxides on GaN. A change of insulator within one group's values was 0.63 eV off, against 1.03 eV for predicting no change, but among the metal oxides alone it was hardly better than predicting no change. Barriers for electrons failed the same check (1.6 eV off, no better than no change), and oxynitrides, the interface's own dipole and the other properties are unchecked.", "properties": {"barrier for holes": {"bar": "missed, with an error in a change of 0.63 eV, where 0.5 was allowed and predicting no change gives 1.03", "least_change_taken_as_resolved": "0.65 eV"}}, "failed": {"barrier for electrons": "an error in a change of 1.63 eV, against a bar of 0.50 and 1.60 for predicting no change"}}, "known_limit": "Against 12 measured cases on GaN and SiC, ten of this method's conduction edges were within about 0.8 eV, as often high as low. MgO's was about 3 eV too low, and that of an oxide of Al and Ti 1.5 eV too high. So a change in the barrier for electrons between insulators was no better than predicting none.", "caveats": ["By our own rule, a cell is partly crystallised if its cations' strongest Bragg peak is over half a perfect crystal's. Glassy ones have 0.15 to 0.4 of it, and some lie between.", "The hybrid's gaps of these glasses can miss those of real films by about 2 eV either way. Silica's is 9.9 eV against a measured 8.9 (Afanas'ev and Stesmans, 2000), and MgO's barriers on GaN are 2.3 eV for holes and 0.1 for electrons, against a measured 1.2 and 2.8 (Supardan and colleagues, 2019)."], "quench_ps": 13.8, "partly_crystallised": false, "density_g_cm3": 3.156, "optical_permittivity_zz": 3.042, "gap_ev": {"r2scan": 3.921, "hse06": 4.786, "dielectric_dependent_pbe0": 6.289, "dielectric_dependent_pbe0_with_vibrations": 5.777}, "cations": {"Nb": {"anions_around": 5.0, "median_bond_angstrom": 1.918}, "Si": {"anions_around": 4.0, "median_bond_angstrom": 1.618}}, "largest_force_left_ev_angstrom": 0.052, "structure_from_learned_potential": {"lattice_angstrom": [[11.787, 0.0, 0.0], [0.0, 11.787, 0.0], [0.0, 0.0, 11.787]], "sites_fractional": [["Nb", 0.0623, 0.5127, 0.2318], ["Nb", 0.961, 0.8783, 0.0964], ["Nb", 0.2599, 0.3723, 0.0948], ["Si", 0.1311, 0.734, 0.417], ["Si", 0.1274, 0.3828, 0.5819], ["O", 0.1306, 0.6483, 0.308], ["O", 0.8777, 0.75, 0.1325], ["Nb", 0.3918, 0.3087, 0.486], ["O", 0.2239, 0.5458, 0.1388], ["O", 0.5307, 0.3922, 0.475], ["O", 0.4198, 0.7808, 0.8295], ["O", 0.6516, 0.5764, 0.4896], ["O", 0.134, 0.2855, 0.679], ["Nb", 0.7061, 0.7278, 0.4777], ["O", 0.3517, 0.7696, 0.1899], ["O", 0.0513, 0.9691, 0.9861], ["O", 0.9664, 0.9672, 0.2294], ["O", 0.8437, 0.1783, 0.4716], ["O", 0.7681, 0.0833, 0.2132], ["O", 0.4723, 0.663, 0.6303], ["O", 0.8198, 0.9765, 0.4396], ["O", 0.3894, 0.0127, 0.2166], ["Nb", 0.5816, 0.7214, 0.9184], ["O", 0.2455, 0.3799, 0.5114], ["Si", 0.6392, 0.0854, 0.7566], ["O", 0.2678, 0.7004, 0.9659], ["Si", 0.9528, 0.7809, 0.587], ["Si", 0.638, 0.3491, 0.7769], ["O", 0.2621, 0.0596, 0.5137], ["O", 0.6254, 0.7938, 0.7856], ["O", 0.239, 0.6671, 0.746], ["O", 0.1973, 0.6762, 0.5227], ["O", 0.523, 0.0232, 0.7168], ["O", 0.988, 0.5613, 0.1033], ["O", 0.7406, 0.0408, 0.6727], ["Si", 0.6434, 0.4472, 0.5322], ["Si", 0.2932, 0.0929, 0.1612], ["O", 0.1879, 0.3533, 0.9711], ["O", 0.8281, 0.9572, 0.0349], ["O", 0.7618, 0.7498, 0.3457], ["Si", 0.8807, 0.3948, 0.8917], ["O", 0.8272, 0.7282, 0.5856], ["O", 0.9692, 0.3178, 0.8255], ["O", 0.0945, 0.1375, 0.8444], ["Nb", 0.7057, 0.0561, 0.0499], ["Nb", 0.2315, 0.703, 0.1184], ["Si", 0.5186, 0.4546, 0.9763], ["O", 0.534, 0.7908, 0.049], ["Nb", 0.8686, 0.0484, 0.5809], ["O", 0.6301, 0.4335, 0.6695], ["O", 0.6062, 0.8384, 0.5436], ["Nb", 0.5038, 0.8004, 0.665], ["O", 0.4183, 0.1988, 0.5979], ["O", 0.948, 0.4707, 0.3288], ["O", 0.9474, 0.9133, 0.6249], ["O", 0.29, 0.0698, 0.7767], ["O", 0.1103, 0.8, 0.1273], ["Si", 0.1489, 0.6389, 0.6473], ["Si", 0.2857, 0.7554, 0.8394], ["O", 0.3153, 0.2243, 0.1354], ["O", 0.9086, 0.5281, 0.8884], ["O", 0.7637, 0.3529, 0.2657], ["O", 0.5497, 0.8418, 0.3048], ["O", 0.1908, 0.854, 0.3804], ["O", 0.4084, 0.428, 0.0492], ["Nb", 0.8782, 0.0735, 0.3218], ["O", 0.8714, 0.3628, 0.0289], ["Nb", 0.8891, 0.6531, 0.9947], ["O", 0.2659, 0.0387, 0.0345], ["O", 0.1337, 0.3743, 0.2121], ["O", 0.756, 0.3701, 0.8424], ["O", 0.3781, 0.2386, 0.3599], ["O", 0.6758, 0.2187, 0.0636], ["O", 0.2099, 0.8709, 0.8406], ["O", 0.5395, 0.3678, 0.8719], ["O", 0.0298, 0.0489, 0.4415], ["O", 0.582, 0.9902, 0.1042], ["O", 0.117, 0.5059, 0.6421], ["Nb", 0.7377, 0.3506, 0.116], ["Nb", 0.8867, 0.331, 0.4066], ["Nb", 0.1708, 0.0128, 0.3966], ["O", 0.0143, 0.3539, 0.5056], ["O", 0.0348, 0.7116, 0.6724], ["O", 0.6284, 0.4558, 0.0647], ["O", 0.3716, 0.892, 0.6213], ["O", 0.6294, 0.22, 0.7338], ["O", 0.1888, 0.0807, 0.2521], ["O", 0.7296, 0.6747, 0.9632], ["Nb", 0.3699, 0.0492, 0.6505], ["Nb", 0.4797, 0.8792, 0.1844], ["O", 0.0052, 0.7675, 0.4593], ["Nb", 0.1752, 0.0141, 0.9057], ["O", 0.7626, 0.3878, 0.4934], ["Si", 0.038, 0.2235, 0.7547], ["O", 0.5116, 0.5785, 0.9176], ["O", 0.9426, 0.2231, 0.2965], ["O", 0.9547, 0.1508, 0.6728], ["O", 0.6712, 0.0621, 0.8889], ["O", 0.9668, 0.7662, 0.937]]}, "structure_after_r2scan": {"lattice_angstrom": [[11.924, 0.093, -0.134], [0.093, 12.011, -0.213], [-0.134, -0.213, 11.443]], "sites_fractional": [["Nb", 0.0613, 0.516, 0.229], ["Nb", 0.9617, 0.881, 0.0854], ["Nb", 0.2604, 0.3796, 0.0874], ["Si", 0.1285, 0.7411, 0.4171], ["Si", 0.1345, 0.3809, 0.5842], ["O", 0.1316, 0.6574, 0.3015], ["O", 0.8817, 0.7593, 0.1344], ["Nb", 0.3997, 0.3039, 0.4914], ["O", 0.2239, 0.55, 0.1376], ["O", 0.5421, 0.3779, 0.4846], ["O", 0.4143, 0.769, 0.8228], ["O", 0.6541, 0.5658, 0.5077], ["O", 0.1386, 0.2938, 0.6892], ["Nb", 0.7048, 0.7112, 0.4798], ["O", 0.3503, 0.7829, 0.1994], ["O", 0.0445, 0.9664, 0.9689], ["O", 0.9722, 0.9767, 0.2219], ["O", 0.8494, 0.1801, 0.4717], ["O", 0.7602, 0.0753, 0.2177], ["O", 0.4392, 0.6509, 0.6062], ["O", 0.8289, 0.978, 0.4365], ["O", 0.3918, 0.0279, 0.2171], ["Nb", 0.5724, 0.7139, 0.9129], ["O", 0.2535, 0.3736, 0.5184], ["Si", 0.6451, 0.087, 0.7464], ["O", 0.2708, 0.7077, 0.9757], ["Si", 0.9533, 0.7872, 0.5883], ["Si", 0.6416, 0.3413, 0.7849], ["O", 0.2622, 0.0598, 0.5153], ["O", 0.613, 0.7641, 0.7679], ["O", 0.2317, 0.6592, 0.753], ["O", 0.193, 0.6803, 0.5237], ["O", 0.5304, 0.024, 0.7079], ["O", 0.9824, 0.5684, 0.1031], ["O", 0.7488, 0.0439, 0.6651], ["Si", 0.6519, 0.4379, 0.5433], ["Si", 0.2907, 0.1028, 0.1638], ["O", 0.197, 0.3667, 0.9535], ["O", 0.8233, 0.9559, 0.0327], ["O", 0.7432, 0.7158, 0.3373], ["Si", 0.8802, 0.3937, 0.9025], ["O", 0.8274, 0.7427, 0.5854], ["O", 0.9735, 0.322, 0.836], ["O", 0.1061, 0.1459, 0.8526], ["Nb", 0.7019, 0.0555, 0.0474], ["Nb", 0.2306, 0.7084, 0.132], ["Si", 0.5197, 0.4522, 0.9825], ["O", 0.5225, 0.7952, 0.0407], ["Nb", 0.8807, 0.0523, 0.5814], ["O", 0.6397, 0.4315, 0.6846], ["O", 0.5873, 0.8102, 0.5276], ["Nb", 0.4855, 0.7799, 0.65], ["O", 0.4171, 0.1941, 0.6014], ["O", 0.9579, 0.4696, 0.3326], ["O", 0.9559, 0.9181, 0.6301], ["O", 0.2961, 0.063, 0.7814], ["O", 0.1101, 0.8058, 0.123], ["Si", 0.1439, 0.6379, 0.6464], ["Si", 0.2823, 0.7519, 0.8437], ["O", 0.3048, 0.2293, 0.1283], ["O", 0.8913, 0.5258, 0.8907], ["O", 0.7661, 0.362, 0.2769], ["O", 0.5617, 0.8701, 0.2935], ["O", 0.1863, 0.8579, 0.3843], ["O", 0.4121, 0.4281, 0.0567], ["Nb", 0.8789, 0.0744, 0.3193], ["O", 0.8784, 0.3695, 0.0441], ["Nb", 0.879, 0.6577, 0.995], ["O", 0.2585, 0.0348, 0.0385], ["O", 0.13, 0.3799, 0.1976], ["O", 0.7576, 0.3514, 0.8597], ["O", 0.3837, 0.2355, 0.3587], ["O", 0.6883, 0.2182, 0.0697], ["O", 0.2123, 0.8685, 0.8361], ["O", 0.5413, 0.3609, 0.8771], ["O", 0.0309, 0.0537, 0.4491], ["O", 0.5725, 0.9966, 0.0854], ["O", 0.1146, 0.5075, 0.6331], ["Nb", 0.742, 0.3529, 0.1217], ["Nb", 0.8924, 0.3301, 0.4076], ["Nb", 0.1678, 0.0154, 0.3967], ["O", 0.0254, 0.3444, 0.5027], ["O", 0.0314, 0.7113, 0.6724], ["O", 0.6304, 0.4547, 0.0724], ["O", 0.3696, 0.8912, 0.6148], ["O", 0.6312, 0.2188, 0.7255], ["O", 0.1893, 0.0892, 0.2561], ["O", 0.7207, 0.6798, 0.9672], ["Nb", 0.3755, 0.0455, 0.6519], ["Nb", 0.4756, 0.8923, 0.1772], ["O", 0.0024, 0.7717, 0.4563], ["Nb", 0.1736, 0.0119, 0.9024], ["O", 0.7744, 0.3857, 0.5066], ["Si", 0.0468, 0.2309, 0.7634], ["O", 0.511, 0.5715, 0.9209], ["O", 0.9369, 0.2227, 0.2889], ["O", 0.9647, 0.1554, 0.6785], ["O", 0.677, 0.0668, 0.8819], ["O", 0.9537, 0.7641, 0.9292]]}, "run_times": ["r²SCAN and HSE06 on the channel's crystal in our DFT code (4 atoms): 11 s on 16 vCPUs (Intel Xeon).", "melt and quench of the insulator on the channel with PET-MAD, 10 runs (286 atoms): 634 to 1,940 s each on 16 vCPUs (AMD EPYC, Intel Xeon).", "r²SCAN relaxation of the stack in our DFT code, 10 runs (376 atoms): 416 to 824 s each on 16 vCPUs (AMD EPYC, Intel Xeon).", "melt, quench and vibrations of the glass with PET-MAD, on its energy's gradient, 6 runs (99 atoms): 3,130 to 3,443 s each on 4 vCPUs (AMD EPYC).", "r²SCAN relaxation of the glass in our DFT code, 6 runs (99 atoms): 164 to 548 s each on 16 vCPUs (AMD EPYC, Intel Xeon).", "levels of the glass in our DFT code, once with HSE06 and twice with dielectric-dependent PBE0, 6 runs (99 atoms): 202 to 544 s each on 16 vCPUs (AMD EPYC, Intel Xeon)."]}